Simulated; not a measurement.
{"formula": "Sc2AuAlC", "space_group": "P4/mmm", "property": "plasma frequency and Fermi velocity", "method": {"name": "r²SCAN", "program": "The DFT code and BoltzTraP2 26.3.1", "known_error": "In our tests on 28 metals, its plasma frequencies missed the measured ones by 13% in the median and were mostly too high, most of all in the magnets Fe and FeSn, at 1.7 and 2.6 times the measured."}, "notes": ["BoltzTraP2 interpolated the bands from 237 irreducible k-points. The sums over the Fermi surface are at 300 K, without spin–orbit coupling. The plasma frequency is Drude's, unscreened. All electrons are taken to have one mean free path λ, which isn't calculated. Correlations that make electrons heavier are left out."], "values": {"plasma_frequency_eV": 4.55, "rms_fermi_velocity_1e5_m_per_s": 4.89, "resistivity_times_mean_free_path_1e-16_ohm_m2": 12.6, "lowest_plasma_frequency_eV": 4.52, "highest_plasma_frequency_eV": 4.6, "resistivity_times_mean_free_path_along_best_axis_1e-16_ohm_m2": 11.3, "resistivity_times_mean_free_path_along_worst_axis_1e-16_ohm_m2": 13.5}, "structure": {"cell": {"a": 4.549, "c": 3.891}, "sites": [["Sc", "2e", 0, 0.5, 0.5], ["Au", "1a", 0, 0, 0], ["Al", "1c", 0.5, 0.5, 0], ["C", "1d", 0.5, 0.5, 0.5]], "relaxed_in": "r²SCAN", "starting_structure": "a calculated one from the Alexandria database"}, "ground_state": {"method": "r²SCAN", "program": "dft", "energy_above_hull_meV_per_atom": 65, "magnetic_order": "none"}, "notes_on_the_results": {"notes": ["The plasma frequency is 4.52 eV in the ab plane and 4.60 along c, with a root mean square of 4.55. On their own k-mesh, these sums have 0.53 states per eV and atom at the Fermi level.", "The resistivity times λ is 13.5 × 10⁻¹⁶ Ω m² in the ab plane and 11.3 along c, with a harmonic mean of 12.6."]}, "run_times": {"this_property": ["r²SCAN single point with band energies, 3 runs (5 atoms, 504 k-points): from 6 s (bands at 100 k-points) to 14 s (bands at 320 k-points) on 4 vCPUs (AMD EPYC), summing to 29 s.", "BoltzTraP2, band interpolation and Boltzmann transport, 2 runs (5 atoms, 4 bands): 6 s (100 irreducible k-points) and 6 s (237 irreducible k-points) on 4 vCPUs (AMD EPYC).", "Together these used 2.7 vCPU-minutes."]}}